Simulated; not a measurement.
{"formula": "BaSr4O5", "space_group": "C2/m", "property": "core-level binding energy in X-ray photoemission", "of": {"line": "Ba 3d5/2"}, "method": {"name": "HSE06 without the valence electrons' spin–orbit coupling, with a core electron taken out of one atom in a supercell of 50 atoms, and the valence electrons relaxed (ΔSCF)", "program": "dft", "known_error": "In our tests without moments, this calculation in HSE06 put 15 measured lines of elements past Ti too low by 0.4 to 2.8 eV, and in our runs it put the 3d lines of Ba and Cs about 5 eV below estimates that add r²SCAN's shift to the metal's measured line, so only differences between one element's crystals should be set against measurements."}, "notes": ["The hole leaves the supercell charged. The DFT code adds 0.59 eV for its periodic images, with the electrons' permittivity of 3.6 that it gives in r²SCAN.", "Counted from the valence band's top, an energy tells as much of that top as of the atom's charge, and a spectrum that is counted from the Fermi level would lie higher.", "The energies are the calculation's own, with no measured line to set their scale. In the supercell, the DFT code's search for a lower state of the electrons was off. Satellites, vibrations and surfaces are left out.", "The remaining notes are on the crystal's structure and ground state.", "The gap in r²SCAN is typically 20 to 30% too narrow, by our tests."], "values": {"binding_energy_from_the_valence_band_top_eV": 772.91, "counted_from": "the valence band's top"}, "structure": {"cell": {"a": 12.295, "b": 3.698, "c": 9.095, "beta": 119.55}, "sites": [["Ba", "2a", 0, 0, 0], ["Sr", "4i", 0.1982, 0, 0.7963], ["Sr", "4i", 0.399, 0, 0.5952], ["O", "2c", 0, 0, 0.5], ["O", "4i", 0.2038, 0, 0.309], ["O", "4i", 0.3943, 0, 0.108]], "relaxed_in": "r²SCAN", "starting_structure": "a calculated one from the Alexandria database"}, "ground_state": {"method": "r²SCAN", "program": "dft", "energy_above_hull_meV_per_atom": 17, "magnetic_order": "none"}, "notes_on_the_results": {"notes": ["The same calculation in plain r²SCAN gives 776.47 eV. Part of that difference is the core's own, and alike in all of the element's crystals."]}, "run_times": {"this_property": ["HSE06 single point (10 atoms, 20 k-points): 6 s on 16 vCPUs (Intel Xeon).", "r²SCAN DFPT permittivity and Born charges with their ground state (10 atoms, 54 k-points, further k-points of its own for the field's response): 12 s on 16 vCPUs (Intel Xeon).", "pydefect, image-charge correction: 2 s on 4 vCPUs (AMD EPYC).", "HSE06 ΔSCF core-level binding energy from a ground state and a spin-polarised core-hole run (50 atoms, 4 k-points): 22 min on 16 vCPUs (Intel Xeon).", "r²SCAN single point (10 atoms, 20 k-points): 4 s on 4 vCPUs (AMD EPYC).", "r²SCAN ΔSCF core-level binding energy from a ground state and a spin-polarised core-hole run (50 atoms, 4 k-points): 49 s on 16 vCPUs (Intel Xeon).", "Together these used 6.3 vCPU-hours."]}}